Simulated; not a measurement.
{"formula": "LiPu4F10", "space_group": "P-1", "property": "relaxed structure and formation energy", "method": {"name": "r²SCAN", "program": "dft", "known_error": "On compounds of Pa to Cm in our tests, with or without rVV10, it missed over 50 measured formation enthalpies by 0.07 to 0.08 eV per atom and 147 volumes by 2.2% on average."}, "notes": ["A learned potential took the relaxation's first steps, and DFT finished it. No distortion of lower symmetry was looked for, except any that an order of spins or orbitals brings, so the crystal may be unstable against one.", "The values with spin–orbit coupling rest on a further run, with no atom moved and the spins started along c. All the others leave it out. With Pa to Cm we haven't tested the coupling's effect on the formation energy against measurement, and it can differ much between functionals and between programs.", "The hull is built from a list of measured and predicted phases of these elements, in the same method. Most of those were relaxed by a learned potential and then loosely by DFT, which in a few left the potential's cell as it was.", "In our tests the cohesive energies of Th to Cm missed by up to 1 eV per atom.", "The density takes Pu's mass number as 244.", "The states at the Fermi level are averaged over about 0.1 eV.", "A label such as Pu1 counts that element's sites, in the structure's order.", "The formation energy is relative to bcc Li, distorted δ-Pu (not its usual form, antiferromagnetic in r²SCAN, unlike the real metal) and F₂ molecules.", "Our list of phases has no other structure of this formula, so none was compared.", "A partly filled 5f shell has several states in r²SCAN, and a calculation can end in one that is up to 0.1 eV per atom above the lowest, with another gap and another ranking of the magnetic orders. In our tests, r²SCAN's volumes for metals with moments on plutonium ran from 6% too small to 10% too large. An order of the 5f electrons can distort a crystal far more here than it really does: in our tests it strained a cubic one by 3.5%.", "The moments on plutonium are the spins alone, without the orbital moment, which opposes the spin and is usually as large or larger. The real moments on plutonium, and their order, may be quite different, and in many such metals they vanish. With five 5f electrons plutonium's real moment is about 1 μB at most, and with six it is zero, so a larger spin here doesn't mean a larger real moment.", "Plutonium has no stable isotope, so this crystal is radioactive.", "DFT can miss strong correlation in the 5f bands of plutonium, so the real states at the Fermi level may be quite different.", "Without a U, r²SCAN can turn an insulating oxide or halide with moments into a metal.", "r²SCAN can give a metal moments that are too large, or that the real one lacks, and can choose the wrong order."], "caution": "Some of these results are doubtful; see the notes after them.", "values": {"formation_energy_eV_per_atom": -3.681, "energy_above_hull_meV_per_atom": 98, "cohesive_energy_eV_per_atom": 5.24, "band_gap_eV": 0.0, "states_at_fermi_level_per_eV_per_atom": 0.72, "unenhanced_sommerfeld_coefficient_mJ_per_K2_per_mol_of_atoms": 1.7, "density_g_per_cm3": 8.51, "volume_Å3_per_atom": 15.26, "magnetic_order": "ferromagnetic", "kind_of_order_is_decided_in_this_method": false, "net_moment_μB_per_formula_unit": 23.0, "formation_energy_with_spin_orbit_eV_per_atom": -3.607, "band_gap_with_spin_orbit_eV": 0.0, "states_at_fermi_level_with_spin_orbit_per_eV_per_atom": 0.83, "dimensions_of_bonding": 3, "is_polar": false, "nearest_neighbours_Å": {"Li–F": 2.04, "Pu–F": 2.4}, "neighbours": {"Li": "6 F (2 at 2.04, 2 at 2.29 and 2 at 2.41 Å, the nearest two 180° apart) [2 more F at 2.88 Å]", "Pu1": "8 F at 2.43 to 2.67 Å and 1 Pu at 3.42 Å [distorted PuF₈ cube]", "Pu2": "8 F at 2.40 to 2.55 Å [PuF₈ cube]", "F1 and F4": "1 Li at 2.29 to 2.41 Å and 3 Pu at 2.44 to 2.54 Å", "F2": "1 Li at 2.04 Å and 3 Pu (1 at 2.48, 1 at 2.51 and 1 at 2.56 Å)", "F3": "4 Pu at 2.44 to 2.67 Å", "F5": "3 Pu (1 at 2.40, 1 at 2.42 and 1 at 2.43 Å)"}, "shortest_distances_of_other_pairs_Å": {"Li–Pu": 3.8}, "lowest_mixture_of_other_formulas": [{"formula": "PuF3", "space_group": "P6_3cm", "share_of_atoms": 0.8, "formation_energy_eV_per_atom": -4.194, "structure_is_by_analogy": true}, {"formula": "LiF", "space_group": "Fm-3m", "share_of_atoms": 0.133, "formation_energy_eV_per_atom": -3.171, "structure_is_from": "the Materials Project"}, {"formula": "Pu", "space_group": "C2/m", "share_of_atoms": 0.067, "formation_energy_eV_per_atom": -0.025, "lies_below_the_elements_reference": true, "structure_is_from": "the Materials Project"}], "energy_above_that_mixture_meV_per_atom": 98}, "structure": {"cell": {"a": 5.628, "b": 6.869, "c": 6.887, "alpha": 79.89, "beta": 68.42, "gamma": 67.73}, "sites": [["Li", "1a", 0, 0, 0], ["Pu", "2i", 0.1791, 0.4084, 0.1707], ["Pu", "2i", 0.3956, 0.8033, 0.3942], ["F", "2i", 0.0234, 0.0917, 0.2954], ["F", "2i", 0.1631, 0.2326, 0.8872], ["F", "2i", 0.2337, 0.5057, 0.5065], ["F", "2i", 0.3568, 0.7067, 0.0853], ["F", "2i", 0.4823, 0.1289, 0.3277]], "relaxed_in": "r²SCAN", "before_relaxation": {"source": "a calculated one from the Alexandria database", "space_group": "I4/m", "cell": {"a": 9.092, "c": 5.729}, "sites": [["Li", "2a", 0, 0, 0], ["Pu", "8h", 0.2062, 0.395, 0], ["F", "4d", 0, 0.5, 0.25], ["F", "16i", 0.0956, 0.1963, 0.2445]]}}, "notes_on_the_results": {"notes": ["The crystal's relaxation began in space group I4/m with 15 atoms in the primitive cell, and didn't keep that symmetry.", "Through its 6 F, Li shares edges with 6 Pu, and corners with 6 Pu. Through its 8 F, Pu1 shares edges with 2 Li and 9 Pu, and a corner with 1 Li. Through its 8 F, Pu2 shares edges with 1 Li and 9 Pu, and corners with 2 Li.", "The magnetic order is undecided, since the lowest states are too close to rank with confidence."]}, "run_times": {"relaxation_and_ground_state": ["The learned potential PET-OMat, first guess at the structure, which DFT may not use (15 atoms): 9 s on 4 vCPUs (Intel Xeon).", "r²SCAN single point, 2 runs (15 atoms, spin-polarised): 62 s (45 k-points) and 82 s (96 k-points, light settings) on 4 vCPUs (Intel Xeon).", "r²SCAN single point, 18 runs (spin-polarised): from 15 s (30 atoms, 48 k-points, light settings) to 20 min (30 atoms, 192 k-points) on 16 vCPUs, summing to 79 min.", "r²SCAN relaxation, 4 runs (spin-polarised): from 68 s (15 atoms, 384 k-points, 3 steps) to 37 min (30 atoms, 96 k-points, 22 steps) on 16 vCPUs (Intel Xeon), summing to 72 min.", "r²SCAN single point with band energies, 3 runs (15 atoms, 441 k-points, spin-polarised): from 4.5 min to 6.6 min (both of those: bands at 277 k-points) on 16 vCPUs (Intel Xeon), summing to 16 min.", "r²SCAN single point with density of states (15 atoms, 80 k-points, 640-point k-mesh for the density of states, spin-polarised): 2.0 min on 16 vCPUs (Intel Xeon).", "r²SCAN+SOC single point with density of states (15 atoms, 80 k-points, 640-point k-mesh for the density of states): 24 min on 16 vCPUs (Intel Xeon).", "Together these used 52 vCPU-hours."]}}